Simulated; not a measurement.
{"property": "adsorption energy", "adsorbate": "Co(EtCp)2", "adsorbate_name": "bis(ethylcyclopentadienyl)cobalt", "adsorbate_formula": "C14H18Co", "surface": "α-cristobalite SiO₂(101) with 4.9 single silanols per nm²", "series": ["Adsorption of compounds of Co on α-cristobalite SiO₂(101) with 4.9 single silanols per nm², changing the ligands", "Adsorption of the compounds M(EtCp)2 on α-cristobalite SiO₂(101) with 4.9 single silanols per nm², changing the central atom M", "Adsorption of Co(EtCp)2 on the metals, nitrides and oxides that meet in selective deposition, changing the surface"], "definition": "The energy of the slab with one adsorbate, less those of the relaxed clean slab and the free adsorbate, so that a negative one means binding. It has no zero-point, thermal or spin–orbit term.", "method": "Plane-wave PAW DFT, with a dipole correction and Gaussian smearing of 0.01 eV, extrapolated to none. r²SCAN+rVV10 relaxed the slabs at a cutoff of 570 eV with the Γ point. rev-vdW-DF2, RPBE-D3, HSE06-D3 and ωB97M-V are self-consistent single points on those structures, at 510 eV (570 for ωB97M-V). D3 is the dftd3 library's, with zero damping for RPBE and Becke–Johnson damping for HSE06. The free adsorbate is in a box, at Γ, relaxed from a conformer that the learned potential OrbMol chose. The DFT code's cutoffs are the middle of a smooth edge, and its single points have its search for lower electronic states. Its runs with the adsorbate are spin-polarised, with the total moment held.", "slab": "The slab was cut from the bulk crystal, with two sheets of tetrahedra. Its lowest layers are held at the bulk's places, and their cut bonds are capped with H. Its top was annealed with the learned potential PET-MAD-S 1.6, and r²SCAN+rVV10 then chose among several forms. Its cell has 64 O, 32 Si and 16 H, and one adsorbate on one side, which is 0.61 per nm².", "search": "The learned potential PET-MAD with D3 and another learned potential proposed poses from 240 starts and 48 further moves. DFT took a few steps in 14 trials, and went on to relax 4. The search was for the whole molecule, and didn't look for its reactions, whose products may lie much lower. A further search with PET-MAD, from 80 more starts, let the molecule's ligands slip on its metal, and DFT's trials include its best whole poses. Starts were put in contact, so a barrier may lie between the gas and a structure here.", "known_errors": "Against 14 measured energies of small molecules on hydroxylated silica, r²SCAN+rVV10 failed our check. It missed them by 0.51 eV on average (95% of their mean), mostly binding too strongly, and changes between like cases by 0.30 eV (326%). The other methods' errors in the energies were 83% in rev-vdW-DF2, 78% in RPBE-D3, 101% in HSE06-D3 and 93% in ωB97M-V. All but one of those cases set a powder against the best site of a small patch of glass, which has deep hollows and strained Si. They leave out additions across a Si–O bond, by a rule made after the first results. On quartz, the one crystal, r²SCAN+rVV10's error was 5%. None of those adsorbates had Co. In 76 adsorptions of molecules on silicon and, less often, its oxide and nitride, mostly weak ones, the mean differences from our values corrected to CCSD(T) were 8% (0.05 eV) for r²SCAN+rVV10, 10% for rev-vdW-DF2, 12% for ωB97M-V, 15% for RPBE-D3 and 17% for HSE06-D3. In 70 random cases, two searches that were at least as thorough as this one differed by over 0.05 eV in five (by up to 1.2 eV, or about 50%), and in a sixth only one of them found a minimum with the molecule whole. So a lower structure is missed in a few per cent or more. In 25 cases, 1.3 to 2 times the area moved the energy by 0.02 eV on average (1%), and 0.19 at most. In 27 cases on nine crystalline faces, a slab half as thick again moved it by 0.01 eV on average (1%) and 0.08 at most, but on rutile TiO₂(110) the thickness moved it by up to 0.3 eV (12%).", "notes": ["Relaxed again without the slab, the molecule ended 0.05 eV below its first form in r²SCAN+rVV10, and the energies count from that lower one, which needn't be the lower in the other functionals."], "adsorption_energy_eV": {"r²SCAN+rVV10": -0.89, "rev-vdW-DF2": -0.78, "RPBE-D3": -0.79, "HSE06-D3": -0.95, "ωB97M-V": -0.95}, "agreement": "The 5 functionals agree on the sign. They span 0.17 eV, or 19% of r²SCAN+rVV10's value.", "log10_of_the_desorption_rate_per_s": {"about": "Only an estimate, which takes the binding energy for the barrier. Its prefactor of 1e16 per second is assumed, and could be off by two or three powers of ten. Each 0.1 eV of error in the energy is about another, and r²SCAN+rVV10 mostly binds too strongly, so the true rate is probably higher, and may lie outside the range. A reaction may come first.", "150 °C": {"r²SCAN+rVV10": 5, "range_over_the_functionals": [5, 7]}, "300 °C": {"r²SCAN+rVV10": 8, "range_over_the_functionals": [8, 9]}}, "in_r²SCAN+rVV10": {"geometry": {"about": "A bond here is a distance within 0.4 Å of the sum of two covalent radii, or 0.3 Å with H.", "binding": "No atom of it is within bonding distance of the surface, and it has no ordinary hydrogen bond.", "pair_that_comes_nearest_to_a_bond_ang": {"adsorbate C to surface H": 2.21}, "height_of_its_lowest_C_over_the_outermost_O_ang": 1.17, "its_most_changed_bonds_free_and_adsorbed_ang": {"Co–C": [[2.068, 2.047], [2.093, 2.111], [2.11, 2.126], [2.125, 2.112]], "C–C": [[1.41, 1.424], [1.431, 1.434], [1.447, 1.445], [1.41, 1.408]]}, "largest_move_in_the_slab_but_for_H_ang": {"O": 0.18}, "shortest_distance_to_its_periodic_images_ang": 5.46}, "parts_of_the_energy_eV": {"straining_the_slab": 0.06, "straining_the_adsorbate": 0.05, "between_its_periodic_images_without_the_slab": -0.01, "joining_the_two_in_those_shapes": -0.99}, "rVV10's_term_within_the_whole_eV": -0.54, "bader_charges_e": {"net_on_the_adsorbate's_atoms": 0.04}, "dipole_of_the_free_adsorbate_debye": 0.56, "shift_of_the_vacuum_level_on_adsorption_eV": -0.13, "moments_muB": {"free_adsorbate": 1.0, "clean_slab": 0.0, "slab_with_the_adsorbate": 1.0, "of_which_on_the_adsorbate_by_hirshfeld": 0.99}, "other_relaxed_structures": [{"binding": "No atom of it is within bonding distance of the surface, and it has no ordinary hydrogen bond.", "energy_from_the_same_zero_eV": -0.86}], "structure": {"about": "In Å, from the slab's nearest atom, with z along the outward normal.", "cell_ang": [[12.857, 0.0, 0.0], [-2.052, 12.692, 0.0], [0.0, 0.0, 32.0]], "adsorbate": ["Co 3.07 0.65 2.44", "C 1.10 1.39 2.35", "C 1.84 1.84 1.24", "C 2.07 3.26 0.82", "C 2.18 4.25 1.97", "C 2.32 0.67 0.54", "C 1.80 -0.50 1.18", "C 1.14 -0.05 2.36", "H 0.63 2.00 3.10", "H 1.25 3.56 0.16", "H 2.98 3.30 0.21", "H 3.00 3.98 2.64", "H 2.36 5.26 1.60", "H 1.26 4.27 2.56", "H 2.93 0.69 -0.36", "H 2.04 -1.52 0.92", "H 0.69 -0.68 3.10", "C 4.57 -0.58 3.31", "C 5.15 0.26 2.34", "C 5.95 -0.14 1.15", "C 6.02 -1.65 0.93", "C 4.86 1.63 2.74", "C 4.17 1.61 3.97", "C 3.90 0.25 4.27", "H 4.57 -1.66 3.30", "H 5.55 0.35 0.25", "H 6.97 0.25 1.26", "H 5.02 -2.07 0.80", "H 6.49 -2.14 1.79", "H 6.61 -1.89 0.04", "H 5.17 2.50 2.18", "H 3.80 2.47 4.51", "H 3.34 -0.11 5.12"], "nearest_atoms_of_the_slab": ["H 0.00 0.00 0.00", "O 3.00 -3.07 -0.67", "H 2.35 6.28 -0.66", "O 5.21 3.09 -0.94", "O 3.37 2.08 -2.59", "O 0.82 1.97 -1.97", "H 0.52 -3.17 -0.57", "O 7.09 -1.12 -2.62", "O 4.55 -1.27 -1.96", "O 5.74 1.06 -2.56", "H 6.13 3.06 -0.65", "H 3.29 -3.99 -0.59", "O 8.89 -0.09 -0.94", "O 1.44 6.32 -0.98", "O 2.04 4.28 -2.59", "O 1.97 -1.43 -2.39", "O -0.74 0.30 -0.56", "H 5.03 5.69 -0.43", "Si 1.91 2.70 -2.91", "Si 5.62 -0.52 -2.91", "Si 1.18 5.64 -2.44", "Si 3.30 -2.29 -2.07", "H 8.78 2.50 -0.44", "Si 4.93 2.44 -2.41", "Si 8.64 -0.75 -2.41", "H 9.78 -0.18 -0.58", "O 4.58 6.51 -0.64", "O -0.37 -3.35 -0.89"]}}, "orbital_levels_from_the_vacuum_eV": {"about": "A thin slab's edges differ from a thick crystal's, and may be those of either face. An empty level within 1.2 eV of the vacuum is left out.", "r²SCAN+rVV10": {"clean_slab_over_the_whole_zone": {"highest_filled": -8.31, "lowest_empty": -1.59}, "free_adsorbate": {"highest_filled": -2.92, "lowest_empty": -2.0}, "with_the_adsorbate_on_the_mesh": {"highest_filled": -3.13, "lowest_empty": -2.18, "shares_of_those_on_the_adsorbate": [0.97, 0.98]}}, "HSE06": {"clean_slab_over_the_whole_zone": {"highest_filled": -9.17, "lowest_empty": -1.4}, "free_adsorbate": {"highest_filled": -3.8, "lowest_empty": -1.35}, "with_the_adsorbate_on_the_mesh": {"highest_filled": -3.98, "lowest_empty": -1.5, "shares_of_those_on_the_adsorbate": [0.97, 0.97]}}}, "runs_below": "They are those on the slab with its adsorbate, and any that ran out of memory. The references' had like inputs, and are left out with their warnings. The first steps were stopped after six on purpose, which the DFT code can call a failure.", "run_times": ["run in the DFT code that needed more memory, 8 runs: 24 to 1,425 s each on 8 vCPUs (AMD EPYC, Intel Xeon).", "relaxations with a learned potential, and not DFT (145 atoms): 66 s on one shared H100.", "search for poses with the learned potential PET-MAD-S 1.6.0 and D3, 2 runs (145 atoms): 1,953 to 2,592 s each on 16 vCPUs (AMD EPYC, Intel Xeon).", "r²SCAN+rVV10 first steps from several poses in the DFT code, 4 runs (145 atoms): 585 to 1,239 s each on 8 vCPUs (AMD EPYC).", "r²SCAN+rVV10 relaxation, 4 runs (145 atoms): 288 to 764 s each on 16 vCPUs (AMD EPYC, Intel Xeon).", "r²SCAN+rVV10 relaxation (145 atoms): 674 s on 8 vCPUs (AMD EPYC).", "r²SCAN+rVV10 single point (145 atoms): 235 s on 16 vCPUs (AMD EPYC).", "r²SCAN+rVV10 single point (145 atoms): 301 s on 8 vCPUs (AMD EPYC).", "rev-vdW-DF2 and RPBE single points (145 atoms): 240 s on 8 vCPUs (AMD EPYC).", "HSE06 single point (145 atoms): 24 s on one H200.", "ωB97M-V single point (145 atoms): 75 s on one H200."]}